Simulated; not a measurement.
{"formula": "MgHg4S5", "space_group": "P3m1", "property": "band gap", "method": {"name": "HSE06, without phonons or spin–orbit coupling, but for the values that name the coupling", "program": "dft"}, "notes": ["The change that spin–orbit coupling makes to the gap is from HSE06 made self-consistent with it.", "The remaining notes are on the crystal's structure and ground state.", "The ground state's two gaps alone don't show whether spin–orbit coupling has inverted the bands."], "structure": {"cell": {"a": 4.138, "c": 33.705}, "sites": [["Mg", "1a", 0, 0, 0], ["Mg", "1a", 0, 0, 0.1949], ["Hg", "1a", 0, 0, 0.3927], ["Hg", "1a", 0, 0, 0.596], ["Hg", "1a", 0, 0, 0.7995], ["Hg", "1b", "1/3", "2/3", 0.0954], ["Hg", "1b", "1/3", "2/3", 0.2905], ["Hg", "1b", "1/3", "2/3", 0.4943], ["Hg", "1b", "1/3", "2/3", 0.6977], ["Hg", "1b", "1/3", "2/3", 0.901], ["S", "1a", 0, 0, 0.1221], ["S", "1a", 0, 0, 0.3169], ["S", "1a", 0, 0, 0.5203], ["S", "1a", 0, 0, 0.7237], ["S", "1a", 0, 0, 0.9272], ["S", "1b", "1/3", "2/3", 0.0196], ["S", "1b", "1/3", "2/3", 0.2145], ["S", "1b", "1/3", "2/3", 0.4185], ["S", "1b", "1/3", "2/3", 0.622], ["S", "1b", "1/3", "2/3", 0.8254]], "relaxed_in": "r²SCAN+rVV10", "starting_structure": "a calculated one from the Alexandria database"}, "values": {"band_gap_eV": 0.74, "gap_type": "direct", "valence_top_at": "Γ", "conduction_bottom_at": "Γ", "least_direct_gap_eV": 0.74, "band_gap_with_spin_orbit_eV": 0.72, "least_direct_gap_with_spin_orbit_eV": 0.72}, "ground_state": {"method": "r²SCAN+rVV10", "program": "dft", "energy_above_hull_meV_per_atom": 52, "band_gap_eV": 0.18, "band_gap_with_spin_orbit_eV": 0.13, "magnetic_order": "none"}, "notes_on_the_results": {"on_the_method": {"known_error": "In our tests on 27 semiconductors to which it gave under 1 eV, HSE06 missed the measured gap by 0.2 eV on average."}}, "run_times": {"this_property": ["HSE06 single point with band energies, 6 runs (20 atoms): from 56 s (16 k-points, bands at 1 k-point) to 2.6 min (25 k-points, bands at 4 k-points) on 16 vCPUs (AMD EPYC), summing to 11 min.", "HSE06+SOC single point (20 atoms, 25 k-points): 2.9 min on 32 vCPUs (AMD EPYC).", "HSE06+SOC single point with band energies (20 atoms, 25 k-points, bands at 4 k-points): 12 min on 16 vCPUs (AMD EPYC).", "Together these used 7.6 vCPU-hours."]}}